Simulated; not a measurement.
{"formula": "C6H9N3O2", "space_group": "P2_1", "property": "effective masses", "method": {"name": "r²SCAN+rVV10 without spin–orbit coupling or phonons, as the bare bands' conductivity masses, averaged over each edge's carriers at 300 K", "program": "The DFT code and BoltzTraP2 26.3.1"}, "notes": ["A carrier's mass is the harmonic mean over directions.", "The distance to the next band is the least at one k-point, among the states within 0.1 eV of the edge.", "Values are capped at 50 mₑ. A heavier mass is only rough, and the interpolation's noise can make it far too light.", "Coordinates of k are in the reciprocal axes of the conventional cell.", "The remaining notes are on the crystal's structure and ground state.", "In a crystal of molecules, the gap in r²SCAN+rVV10 was typically 35 to 45% narrower than by G₀W₀ in our tests."], "values": {"electron_mass_mₑ": 4.1, "electron_masses_by_direction_mₑ": {"at 13° from [10−1]": 3.0, "along b": 4.1, "at 20° from [101]": 6.5}, "electron_density_of_states_mass_mₑ": 4.5, "effective_density_of_conduction_states_at_300_K_per_cm3": 2.4e+20, "conduction_bottom_at": "zone-boundary point k = (0, 0, 0.5)", "distance_to_the_next_conduction_band_eV": 0.01, "hole_mass_mₑ": 3.7, "hole_masses_by_direction_mₑ": {"along a": 2.5, "along b": 2.6, "normal to the ab plane": "over 50"}, "hole_density_of_states_mass_mₑ": 4.2, "effective_density_of_valence_states_at_300_K_per_cm3": 2.2e+20, "valence_top_at": "zone-boundary point k = (0.5, 0, −0.5)", "distance_to_the_next_valence_band_eV": 0.18}, "structure": {"cell": {"a": 5.1, "b": 7.07, "c": 9.43, "beta": 96.4}, "sites": [["C", "2a", 0.0549, 0, 0.0049], ["C", "2a", 0.0669, 0.8856, 0.4844], ["C", "2a", 0.1221, 0.0578, 0.8566], ["C", "2a", 0.1283, 0.8822, 0.7612], ["C", "2a", 0.1971, 0.9289, 0.6157], ["C", "2a", 0.428, 0.044, 0.4582], ["H", "2a", 0.0276, 0.6563, 0.1908], ["H", "2a", 0.0659, 0.3159, 0.2462], ["H", "2a", 0.1141, 0.3098, 0.5454], ["H", "2a", 0.1869, 0.9543, 0.2754], ["H", "2a", 0.2703, 0.7809, 0.8143], ["H", "2a", 0.3555, 0.2934, 0.9041], ["H", "2a", 0.422, 0.6156, 0.5936], ["H", "2a", 0.4484, 0.1572, 0.768], ["H", "2a", 0.477, 0.5876, 0.0639], ["O", "2a", 0.186, 0.4782, 0.9818], ["O", "2a", 0.2438, 0.9718, 0.0992], ["N", "2a", 0.2168, 0.9599, 0.386], ["N", "2a", 0.3802, 0.1571, 0.8678], ["N", "2a", 0.4246, 0.0282, 0.5977]], "relaxed_in": "r²SCAN+rVV10", "starting_structure": "a measured one from the Crystallography Open Database"}, "ground_state": {"method": "r²SCAN+rVV10", "program": "dft", "energy_above_hull_meV_per_atom": 141, "magnetic_order": "none"}, "notes_on_the_results": {"notes": ["Holes, whose edge lies at the zone-boundary point k = (0.5, 0, −0.5): 2.47 mₑ along a, 2.56 along b and 120 normal to the ab plane, with a harmonic mean of 3.73. Their density-of-states mass, with all bands and valleys, is 4.23 mₑ. At the edge's own wavevector, the next band lies 0.31 eV lower. Among the states within 0.1 eV of the edge, that vertical distance falls to about 0.18 eV."], "on_the_method": {"known_error": "We have no test on crystals of molecules or on bands as narrow as its electrons' and holes', whose masses depend strongly on the functional, and whose real carriers often hop as small polarons."}}, "run_times": {"this_property": ["r²SCAN+rVV10 single point with band energies, 6 runs (40 atoms, 30 k-points): from 9 s (bands at 1 k-point) to 32 s (bands at 320 k-points) on 16 vCPUs (AMD EPYC), summing to 2.1 min.", "BoltzTraP2, band interpolation and Boltzmann transport (40 atoms, 6 bands, 364 irreducible k-points): 6 s on 4 vCPUs (AMD EPYC).", "Together these used 35 vCPU-minutes."]}}